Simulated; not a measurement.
{"formula": "RuSe2", "space_group": "Pa-3", "property": "the gap in a hybrid whose exact exchange follows the crystal's screening at every distance", "method": {"name": "a range-separated dielectric-dependent hybrid, starting from the crystal as relaxed in r²SCAN", "program": "dft", "run_in": "DD-RSH-CAM with spin–orbit coupling", "in_general": "DD-RSH-CAM (Chen et al., 2018, Phys. Rev. Materials 2, 073803) has full exact exchange at short range, and at long range a share 1/ε∞, by r²SCAN. Elements beyond Ni bring spin–orbit coupling, except beside some lanthanides. Zero-point motion is omitted. On 37 semiconductors without O or Cu, at measured cells, its mean error was 0.16 eV, and plain HSE06's 0.22. Many oxides' gaps are 0.5 to 1 eV too wide. The DFT code gives the permittivity, the screening and the levels. Our own scripts fit the range, and find the band edges, taking levels between the k-mesh's points from a like hybrid of shorter range.", "caveats": ["Where a band edge is made of d levels whose shell isn't full, DD-RSH-CAM's gap can be far too wide: by 1 to 3 eV in the monoxides from MnO to NiO (Liu et al., 2020, J. Phys.: Condens. Matter 32, 015502). In our tests it is 0.7 eV too wide in TiO₂, whose shell is empty, and in LiCoO₂, whose cobalt has no moment, it is 6.5 eV where HSE06 gives 4.2."]}, "notes": ["The DFT code calculated the crystal as relaxed in r²SCAN, with no atom moved, and made its orbitals self-consistent in the dielectric-dependent hybrid DD-RSH-CAM. Here its share of exact exchange falls from 100% at short range to 6.1% at long range, and the rest is PBE's. The share is half way down when two electrons are 0.34 Å apart.", "The share at long range is the inverse of the electronic permittivity, which by perturbation theory in r²SCAN is 16.4.", "Where a band edge is made of d levels whose shell isn't full, DD-RSH-CAM's gap can be far too wide: by 1 to 3 eV in the monoxides from MnO to NiO (Liu et al., 2020, J. Phys.: Condens. Matter 32, 015502). In our tests it is 0.7 eV too wide in TiO₂, whose shell is empty, and in LiCoO₂, whose cobalt has no moment, it is 6.5 eV where HSE06 gives 4.2."], "structure": {"cell": {"a": 5.971}, "sites": [["Ru", "4a", 0, 0, 0], ["Se", "8c", 0.3803, 0.3803, 0.3803]], "relaxed_in": "r²SCAN", "starting_structure": "a measured one from the Crystallography Open Database"}, "values": {"band_gap_by_DD-RSH-CAM_in_eV": 1.16, "excess_of_the_least_direct_gap_over_the_band_gap_by_DD-RSH-CAM_in_eV": 0.11, "electronic_permittivity_by_r²SCAN": 16.37, "inverse_range_of_the_screening_in_Å⁻¹": 1.4}, "notes_on_the_results": {"notes": ["The inverse range, μ = 1.40 Å⁻¹, is fitted to the screening, as calculated at 894 wavevectors in the random-phase approximation on r²SCAN's bands.", "Band gap in DD-RSH-CAM, with spin–orbit coupling: 1.16 eV, indirect, from a point near k = (0.4, 0.4, 0) to Γ. The least direct gap is 1.27 eV, at Γ. Without the coupling the band gap is 1.20 eV. Here k is in the reciprocal axes of the conventional cell."]}, "run_times": {"this_calculation": ["r²SCAN DFPT permittivity and Born charges with their ground state (12 atoms, 108 k-points, 108-point k-mesh for the density and further k-points of its own for the field's response): 21 s on 16 vCPUs (AMD EPYC).", "RPA@r²SCAN dielectric matrix at one q-point with its ground state (12 atoms, 4 k-points, 888 empty bands, 150 eV screening cutoff): 20 s on 16 vCPUs (AMD EPYC).", "DD-RSH-CAM single point (12 atoms, 5×5×5 k-mesh): 89 s on 16 vCPUs (Intel Xeon).", "DD-RSH-CAM's screened stand-in single point with band energies (12 atoms, 5×5×5 k-mesh, bands at 2 k-points): 82 s on 16 vCPUs (AMD EPYC).", "r²SCAN+SOC single point with band energies (12 atoms, 54 k-points, with a search for the band edges over many further k-points): 20 s on 16 vCPUs (Intel Xeon).", "DD-RSH-CAM+SOC single point (12 atoms, 5×5×5 k-mesh): 6.7 min on 32 vCPUs (AMD EPYC).", "DD-RSH-CAM's screened stand-in+SOC single point with band energies (12 atoms, 5×5×5 k-mesh, bands at 1 k-point): 5.3 min on 32 vCPUs (AMD EPYC).", "Together these used 7.4 vCPU-hours."]}}